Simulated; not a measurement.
{"formula": "K2P2S6", "space_group": "Immm", "property": "band gap", "method": {"name": "HSE06, without phonons or spin–orbit coupling, but for the values that name the coupling", "program": "dft", "known_error": "In our tests on 150 semiconductors to which it gave 1 to 4 eV, HSE06 missed the measured gap by 0.3 eV on average, and was up to about 1 eV too narrow in ionic ones."}, "notes": ["HSE06's band edges were sought on its k-mesh, at points where the ground state's bands lie at or near their edges, and where its own levels pointed to a narrower gap. So a place that symmetry doesn't fix is usually taken from those bands, and is only rough.", "Coordinates of k are in the reciprocal axes of the conventional cell."], "structure": {"cell": {"a": 6.828, "b": 8.119, "c": 9.081}, "sites": [["K", "4g", 0, 0.2581, 0], ["P", "4i", 0, 0, 0.3383], ["S", "4h", 0, 0.1926, 0.5], ["S", "8m", 0.2478, 0, 0.2266]], "relaxed_in": "r²SCAN+rVV10", "starting_structure": "a calculated one from the Open Quantum Materials Database"}, "values": {"band_gap_eV": 2.63, "gap_type": "indirect, but nearly direct", "valence_top_at": "near k = (0, 0, 0.33)", "conduction_bottom_at": "zone-boundary point k = (0, 0.5, 0.5)", "least_direct_gap_eV": 2.65, "least_direct_gap_at": "zone-boundary point k = (0, 0.5, 0.5)", "band_gap_with_spin_orbit_eV": 2.63}, "ground_state": {"method": "r²SCAN+rVV10", "program": "dft", "energy_above_hull_meV_per_atom": 0, "band_gap_eV": 1.89, "magnetic_order": "none"}, "notes_on_the_results": {"notes": ["Spin–orbit coupling doesn't change the gap in r²SCAN on this structure, and so is taken not to change HSE06's.", "The remaining notes are on the crystal's structure and ground state.", "The crystal's relaxation began in space group C2/m with 10 atoms in the primitive cell, and ended within 0.03 Å of the higher symmetry of space group Immm."]}, "run_times": {"this_property": ["HSE06 single point with band energies (10 atoms, 45 k-points, bands at 7 k-points): 23 s on 16 vCPUs (Intel Xeon).", "r²SCAN single point, 2 runs (10 atoms): 6 s (45 k-points) and 16 s (144 k-points) on 4 vCPUs (Intel Xeon).", "r²SCAN single point with band energies, 2 runs (10 atoms, 45 k-points): 8 s (bands at 21 k-points) and 12 s (bands at 69 k-points) on 4 vCPUs (Intel Xeon).", "r²SCAN+SOC single point with band energies (10 atoms, 45 k-points, with a search for the band edges over many further k-points): 19 s on 16 vCPUs (Intel Xeon).", "Together these used 14 vCPU-minutes.", "Of these, the runs added for a study of the band edges with spin–orbit coupling (methods run: r²SCAN, r²SCAN+SOC) used 7.9 vCPU-minutes.", "A calculation may also rest on runs that weren't added for it."]}}